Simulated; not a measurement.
{"formula": "La3Zn2In", "space_group": "Cmmm", "property": "orbital make-up of the electronic states", "method": {"name": "r²SCAN, with Löwdin's projections of the states", "program": "our DFT code", "known_error": "In our tests on 61 crystals, our DFT code and VASP agreed within 0.05 eV on a centre and 1 point on a share nine times in ten, but another choice of orbitals often changes a share by 10 to 60% of itself, and typically moves a centre by 0.1 eV, or by 0.3 for an early metal's d and 0.7 for a metal's p."}, "notes": ["Our DFT code projects the states on free atoms' orbitals, made orthogonal by Löwdin's method, and our own script averages over energy, so counts and shares are approximate.", "A shell's centre is the mean energy of the middle 80% of its filled states, over all its element's atoms, and its marks are the means around their 10% and 90% points. Its count includes its share of the bonds, so a formally empty shell has one too.", "In our tests against measurement (in arXiv:1505.05245 and arXiv:2007.11150), r²SCAN put the d states of Zn and Cd 1.6 to 3.2 eV too high.", "Energies are from the Fermi level, and states are counted down to −12 eV, or −17 for La 5d, Zn 3d, In 5s and In 5p. A shell may have gaps between its marks, so its centre is a mean and needn't be a level. Weight in a distant band can pull a mark far out, and the centre too.", "Densities of states are of both spins, and are converged to about 5%, except beside narrow peaks and in dips. Those at the Fermi level are averaged over about 0.1 eV, so beside a steep edge they take in its tail.", "The rest of the states lies in shells that aren't named, such as most elements' outer s, or in no orbital, as between the atoms. Most metals' empty p shells aren't projected on, so their neighbours' counts and shares take in part of that weight.", "The d shell of La is wide enough to take in part of the neighbours' states, so its weight in the filled states and at the Fermi level can be too high.", "The f shell of La is empty in the free atom, so its count is mixed in from other states, and its weight in the filled states and at the Fermi level depends much on the projection.", "These states are calculated without spin–orbit coupling, which would split In 5p."], "caution": "The crystal's structure or ground state is in some doubt; see the notes after the results.", "structure": {"cell": {"a": 5.431, "b": 16.292, "c": 3.817}, "sites": [["La", "2a", 0, 0, 0], ["La", "4i", 0, 0.3243, 0], ["Zn", "4j", 0, 0.164, 0.5], ["In", "2c", 0.5, 0, 0.5]], "relaxed_in": "r²SCAN", "starting_structure": "a calculated one from the Alexandria database"}, "values": {"filled_shells": {"La 5d": {"electrons_per_atom": 2.5, "centre_eV": -1.56, "lower_mark_eV": -4.5, "upper_mark_eV": -0.2}, "La 4f": {"electrons_per_atom": 0.1, "centre_eV": -0.9, "lower_mark_eV": -3.5, "upper_mark_eV": -0.1}, "Zn 3d": {"electrons_per_atom": 9.9, "centre_eV": -7.13, "lower_mark_eV": -7.2, "upper_mark_eV": -7.1}, "In 5s": {"electrons_per_atom": 1.2, "centre_eV": -5.32, "lower_mark_eV": -6.2, "upper_mark_eV": -3.5}, "In 5p": {"electrons_per_atom": 2.1, "centre_eV": -1.4, "lower_mark_eV": -3.5, "upper_mark_eV": -0.3}}, "states_at_the_fermi_level_per_eV_per_atom": 1.16, "mean_states_per_eV_per_atom_in_ranges_from_the_fermi_level": {"−1.5 to 0 eV": 0.84, "−0.3 to 0 eV": 1.07, "0 to 0.3 eV": 0.98, "0 to 1.5 eV": 1.09}, "shares_at_the_fermi_level_percent": {"La 5d": 66, "In 5p": 13, "La 4f": 7, "In 5s": 1, "Zn 3d": 1, "the rest": 14}, "states_at_the_fermi_level_per_eV_per_atom_of_its_element": {"La 5d": 1.52, "La 4f": 0.16, "Zn 3d": 0.018, "In 5s": 0.042, "In 5p": 0.91}}, "ground_state": {"method": "r²SCAN", "program": "our DFT code", "energy_above_hull_meV_per_atom": 35, "magnetic_order": "none"}, "notes_on_the_results": {"notes": ["Within 1.5 eV of the Fermi level the density of states, per eV and atom and averaged over about 0.1 eV, is highest (2.00) at +1.10 eV. Within 1.5 eV of the Fermi level it is lowest (0.21) at +0.55 eV.", "The remaining notes are on the crystal's structure and ground state.", "Another structure of this formula, one from Alexandria in space group P4/mmm, lies 15 meV per atom below the crystal."]}, "run_times": {"this_property": ["Our DFT code, r²SCAN single point with density of states (6 atoms, 441 k-points, 2,873-point k-mesh for the density of states): 30 s on 16 vCPUs (Intel Xeon)."]}}